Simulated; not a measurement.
{"formula": "RhCuZn2", "space_group": "P4/mmm", "property": "Bader charges", "method": {"name": "r²SCAN, with Bader's analysis of the density", "program": "our DFT code", "known_error": "In our tests on over 100 crystals, our DFT code's and VASP's mean charges of an element differed by 0.01 e in the median, and by about 0.3 e at most, in perchlorates, where our DFT code's match a calculation with all the electrons."}, "notes": ["A Bader charge is not an oxidation state: in a salt it's usually smaller, and in an alloy it also counts how the atoms share the space.", "Our own script averages the atoms' charges, and gives any maximum of the density on a bond between two like atoms of a non-metal or metalloid to those atoms.", "Electrons between the atoms, as in an electride, count as an atom's unless the density has a maximum there."], "structure": {"cell": {"a": 3.842, "c": 3.492}, "sites": [["Rh", "1a", 0, 0, 0], ["Cu", "1c", 0.5, 0.5, 0], ["Zn", "2e", 0, 0.5, 0.5]], "relaxed_in": "r²SCAN", "starting_structure": "a calculated one from the Open Quantum Materials Database"}, "values": {"mean_charges_e": {"Rh": -0.59, "Cu": -0.04, "Zn": 0.31}, "mean_basin_volumes_Å3": {"Rh": 16.6, "Cu": 12.1, "Zn": 11.4}}, "ground_state": {"method": "r²SCAN", "program": "our DFT code", "energy_above_hull_meV_per_atom": 0, "magnetic_order": "none"}, "run_times": {"this_property": ["Our DFT code, r²SCAN single point with Bader charges (4 atoms, 4,056 k-points): 23 s on 4 vCPUs (AMD EPYC)."]}}